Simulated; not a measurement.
{"formula": "Sn2S3", "space_group": "P2_1/m", "property": "Seebeck coefficient against doping and temperature", "of": {"carriers": "electrons"}, "method": {"name": "Boltzmann equation at a constant relaxation time, on r²SCAN's bands with spin–orbit coupling and without rVV10", "program": "The DFT code and BoltzTraP2 26.3.1", "known_error": "In our tests on 18 doped crystals with gaps under 1 eV in r²SCAN, it missed 76 measured coefficients by 24 μV/K in the median, and nine in ten by under 100. Our checks add no k-points between the lines that a note describes, so a value can occasionally be off by several times what they show, above all where many bands cross near an edge, as in a supercell."}, "notes": ["The undoped values hang on the gap, and the coefficient above all on the assumption that electrons and holes have the same relaxation time. At 300 K they hold only for a perfect crystal, since a real one's defects can outnumber so few carriers.", "Each mass is that of one parabolic band with as many electrons and the same conductivity or Seebeck coefficient. Those are of the electrons alone, and count the undoped crystal's own among them.", "The values without an axis are for grains of all orientations side by side. In so low a symmetry the axes are the conductivity's principal ones, which are found anew at each doping and temperature.", "While one sign of carrier conducts, the coefficient depends on how the relaxation time changes with energy, and not on its length. The second set of values has scattering in proportion to the density of states, which in doped crystals missed measurements by more, nearly always falling short, and sometimes had the wrong sign.", "Doping only moves the Fermi level in the static crystal's bands, which is crude at 10²¹ per cm³. Phonon drag and polarons are left out, and whether the crystal can be so doped or so heated isn't calculated."], "caution": "Some of these results are doubtful; see the notes after them.", "structure": {"cell": {"a": 7.651, "b": 3.755, "c": 8.511, "beta": 98.19}, "sites": [["Sn", "2e", 0.1163, 0.25, 0.3408], ["Sn", "2e", 0.6715, 0.25, 0.1319], ["S", "2e", 0.1152, 0.25, 0.8987], ["S", "2e", 0.5564, 0.25, 0.8297], ["S", "2e", 0.7972, 0.25, 0.4401]], "relaxed_in": "r²SCAN+rVV10", "starting_structure": "a calculated one from the Alexandria database"}, "values": {"net_doping_per_cm3": [1e+18, 1e+19, 1e+20, 1e+21], "seebeck_coefficient_microvolt_per_K": {"300 K": [-492, -299, -137, -51], "600 K": [-510, -412, -228, -94], "900 K": [-129, -365, -287, -126]}, "seebeck_coefficient_with_scattering_by_density_of_states_microvolt_per_K": {"300 K": [-415, -224, -78, 1], "600 K": [-394, -324, -145, -25], "900 K": [null, -249, -198, -57]}, "seebeck_coefficient_by_axis_microvolt_per_K": {"best conducting": {"300 K": [-492, -299, -135, -64], "600 K": [-572, -404, -218, -114], "900 K": [91, -401, -307, -149]}, "second": {"300 K": [-488, -296, -138, -39], "600 K": [-546, -420, -238, -73], "900 K": [-189, -412, -270, -102]}, "third": {"300 K": [-499, -306, -142, -50], "600 K": [-364, -412, -229, -89], "900 K": [-394, -246, -281, -118]}}, "conductivity_over_relaxation_time_1e18_per_ohm_m_s": {"300 K": [0.059, 0.59, 5.7, 45], "600 K": [0.063, 0.54, 5.2, 42], "900 K": [0.37, 0.6, 4.6, 38]}, "conductivity_over_relaxation_time_by_axis_1e18_per_ohm_m_s": {"best conducting": {"300 K": [0.075, 0.75, 7.3, 53], "600 K": [0.074, 0.67, 6.5, 52], "900 K": [0.44, 0.68, 5.4, 50]}, "second": {"300 K": [0.064, 0.63, 6.0, 51], "600 K": [0.067, 0.59, 5.7, 45], "900 K": [0.39, 0.66, 5.4, 39]}, "third": {"300 K": [0.037, 0.37, 3.8, 30], "600 K": [0.047, 0.36, 3.5, 28], "900 K": [0.27, 0.47, 3.1, 25]}}, "undoped_seebeck_coefficient_microvolt_per_K": {"300 K": null, "600 K": null, "900 K": -77}, "undoped_seebeck_coefficient_with_scattering_by_density_of_states_microvolt_per_K": {"300 K": null, "600 K": null, "900 K": null}, "undoped_seebeck_coefficient_by_axis_microvolt_per_K": {"best conducting": {"300 K": null, "600 K": 299, "900 K": 145}, "second": {"300 K": -234, "600 K": -160, "900 K": -137}, "third": {"300 K": -1023, "600 K": -594, "900 K": -390}}, "undoped_conductivity_over_relaxation_time_1e18_per_ohm_m_s": {"300 K": null, "600 K": 0.031, "900 K": 0.36}, "undoped_conductivity_over_relaxation_time_by_axis_1e18_per_ohm_m_s": {"best conducting": {"300 K": null, "600 K": 0.045, "900 K": 0.45}, "second": {"300 K": 3.7e-05, "600 K": 0.028, "900 K": 0.37}, "third": {"300 K": 2.7e-05, "600 K": 0.02, "900 K": 0.25}}, "undoped_carriers_of_each_sign_per_cm3": {"300 K": 350000000000000.0, "600 K": 2.9e+17, "900 K": 4.2e+18}, "fermi_level_above_the_conduction_band_bottom_eV": {"300 K": [-0.08, -0.01, 0.07, 0.26], "600 K": [-0.22, -0.1, 0.03, 0.24], "900 K": [-0.28, -0.21, -0.03, 0.21]}, "conductivity_mass_in_electron_masses": {"300 K": [0.48, 0.48, 0.49, 0.63], "600 K": [0.52, 0.52, 0.54, 0.68], "900 K": [0.59, 0.6, 0.61, 0.74]}, "seebeck_mass_in_electron_masses": {"300 K": [0.99, 1.0, 1.2, 1.7], "600 K": [1.2, 1.2, 1.3, 1.7], "900 K": [1.4, 1.4, 1.4, 1.6]}, "highest_power_factor_over_relaxation_time_1e10_W_per_m_K2_s": {"300 K": 12, "600 K": 37, "900 K": 62}, "doping_at_that_power_factor_per_cm3": {"300 K": 9e+20, "600 K": 7e+20, "900 K": 7e+20}, "seebeck_coefficient_at_that_power_factor_microvolt_per_K": {"300 K": -53, "600 K": -113, "900 K": -145}, "with_a_coefficient_of_at_least_100_microvolt_per_K": {"highest_power_factor_over_relaxation_time_1e10_W_per_m_K2_s": {"300 K": 11}, "doping_at_that_power_factor_per_cm3": {"300 K": 2e+20}, "seebeck_coefficient_at_that_power_factor_microvolt_per_K": {"300 K": -106}}, "gap_of_these_bands_eV": 0.56}, "ground_state": {"method": "r²SCAN+rVV10", "program": "dft", "energy_above_hull_meV_per_atom": 72, "magnetic_order": "none"}, "notes_on_the_results": {"notes": ["The undoped crystal's own electrons and holes change the coefficient by 10 μV/K or more up to 10¹⁸ per cm³ at 600 K and up to 10¹⁹ at 900 K, and the second set's often at heavier doping and lower temperature too. Those values hang on the gap, and on giving electrons and holes the same relaxation time. r²SCAN usually makes a gap too narrow. HSE06 gives these bands a gap of 0.95 eV.", "The bands have a gap of 0.56 eV, against a gap of 0.56 eV without spin–orbit coupling.", "Within 0.3 eV of their bottom, the conduction bands have minima at a point near k = (0.5, 0.47, 0) (2 valleys), at a point near k = (0, 0.36, 0.5) (2 valleys, 0.06 eV higher) and at a point near k = (0.17, 0, −0.4) (2 valleys, 0.21 eV higher). Here k is in the reciprocal axes of the conventional cell. Valleys with a barrier of under 15 meV between them count as one. Where two bands cross, the interpolation can make the crossing look like a valley.", "The sums count the calculated bands' states within 1.2 eV of the band edges, with BoltzTraP2's limit on the Fermi function's argument (fd._FD_XMAX) set to 60. For the second set, our script finds the mean squared velocity at each energy in bins of 0.005 meV, on up to eight randomly shifted k-meshes.", "BoltzTraP2 interpolated the bands from 2,393 k-points that symmetry leaves distinct, and misses further points near the edges by about 1 meV. The crystal's lattice planes lie up to 8.4 Å apart, so each k-point near a band edge was put on a line of 12 across the zone, at right angles to those planes. As a check, the sums were repeated with lines of half as many, and with a Fourier series that is smoother from one line to the next, each time with other random shifts. That changes the given tables of Seebeck coefficients and conductivities by 5% or less, with a coefficient's size taken as at least 86 μV/K and at most 500. Any that it changes by over 5%, or doesn't give, is null, as is an axis's coefficient wherever its conductivity is. So is any mass or power factor that rests on one, or itself changes by over 10%, or whose best doping isn't settled.", "The highest power factor is sought among the dopings of 10¹⁷ to 10²¹ per cm³ that give the coefficient the carriers' own sign, and leave the Fermi level within 0.5 eV of the gap. At 300 K its coefficient is under 100 μV/K in size, so the carriers' own conduction of heat would leave a poor thermoelectric.", "The remaining notes are on the crystal's structure and ground state.", "The crystal lies 72 meV per atom above another structure of this formula, a measured one (COD 9011236) in space group Pnma.", "At its size, the gap in r²SCAN+rVV10 is typically 20 to 40% too narrow, by our tests, and can be under half the real one."]}, "run_times": {"this_property": ["r²SCAN single point, 2 runs (10 atoms): 8 s (36 k-points) and 14 s (150 k-points) on 4 vCPUs (AMD EPYC).", "r²SCAN single point with band energies (10 atoms, 96 k-points, bands at 170 k-points): 8 s on 16 vCPUs (AMD EPYC).", "r²SCAN single point with band energies, 2 runs (10 atoms, 96 k-points): 10 s (bands at 31 k-points) and 11 s (bands at 44 k-points) on 4 vCPUs (AMD EPYC).", "r²SCAN+SOC single point with band energies, 4 runs (10 atoms, 80 k-points): from 18 s (bands at 48 k-points) to 53 s (bands at 259 k-points) on 16 vCPUs (AMD EPYC), summing to 2.3 min.", "r²SCAN+SOC single point with band energies, 8 runs (10 atoms, 80 k-points): from 35 s to 98 s (both of those: bands at 222 k-points) on 16 vCPUs (Intel Xeon), summing to 9.8 min.", "BoltzTraP2, band interpolation and Boltzmann transport (10 atoms, 5 bands, 2,393 irreducible k-points): 1.7 min on 16 vCPUs (AMD EPYC).", "BoltzTraP2, band interpolation and Boltzmann transport, 2 runs (10 atoms, 5 bands): 39 s (2,393 irreducible k-points) and 59 s (1,804 irreducible k-points) on 4 vCPUs (Intel Xeon).", "BoltzTraP2, band interpolation and search for valleys (10 atoms, 5 bands, 624 irreducible k-points): 19 s on 4 vCPUs (AMD EPYC).", "Together these used 3.9 vCPU-hours."]}}